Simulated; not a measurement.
{"formula": "FePt2", "space_group": "Cmcm", "property": "optical response and colour of a metal", "method": {"name": "r²SCAN", "program": "dft", "known_error": "In our tests on 21 metals, its reflectance near 633 nm missed the measured one by 4 percentage points in the median, but by 19 to 28 in copper, TiN and AuAl₂, and in an earlier test by 38 in VN."}, "notes": ["The spectrum is that of independent particles, without local fields or spin–orbit coupling. The free electrons' damping isn't calculated, but taken as 0.1 eV. The transitions between bands are smeared by 0.1 eV, and their lifetimes, which would smooth peaks and dips, are left out.", "A reflectance is a flat surface's at normal incidence, and the colour is that of its mirror reflection in daylight. They and ε are means over polarisations. The film is free-standing and has that mean ε, and the sunlight is AM1.5G. The sphere is far smaller than the wavelength, and a value for a range is a mean over photon energy.", "These are the figures of the magnetic order that is given, and can change much with that order. The plasma energy and colour can be far off if the moments are false.", "The lowest plasmon is taken as the first energy at which ε₁ rises through zero with an ε₂ under 2, or under 5 if that zero is sharp.", "The remaining notes are on the crystal's structure and ground state.", "r²SCAN puts the magnetic metals Cr, Fe and Co too low in energy beside many of their compounds, so one that has been made can seem unstable, most of all where that element is among its competing phases.", "r²SCAN can give a metal moments that are too large, or that the real one lacks, and can choose the wrong order."], "caution": "The crystal's structure or ground state is in some doubt; see the notes after the results.", "structure": {"cell": {"a": 2.773, "b": 13.908, "c": 4.516}, "sites": [["Fe", "4c", 0, 0.1047, 0.25], ["Pt", "4c", 0, 0.442, 0.25], ["Pt", "4c", 0, 0.7645, 0.25]], "relaxed_in": "r²SCAN", "starting_structure": "a calculated one from the Alexandria database"}, "values": {"unscreened_plasma_energy_of_free_electrons_eV": 5.62, "least_unscreened_plasma_energy_over_polarisations_eV": 4.52, "polarisation_of_plasmon_and_onset": "along a", "lowest_plasmon_eV": null, "interband_onset_eV": null, "reflectance_percent": {"450 nm": 62, "550 nm": 64, "633 nm": 66, "650 nm": 65}, "permittivity_at_633_nm": {"ε1": -8.0, "ε2": 32}, "interband_ε2": {"0.5 eV": 52, "0.75 eV": 48, "1 eV": 47, "1.25 eV": 40, "1.5 eV": 38, "2 eV": 30, "3 eV": 16, "5 eV": 6.5}, "plasmonic_quality_−ε1/ε2_at_633_nm": 0.25, "colour_CIELAB": {"L*": 84, "a*": 0, "b*": 2, "C*": 2}, "sunlight_absorbed_by_an_opaque_piece_percent": 33, "daylight_through_a_10_nm_film_percent": 15, "width_of_hyperbolic_range_eV": 0.0, "absorption_of_a_small_sphere_in_water_um2_per_um3": {"400 to 700 nm": 12, "700 to 1350 nm": 3.5}, "mean_interband_ε2_from_800_to_2500_nm": 45}, "ground_state": {"method": "r²SCAN", "program": "dft", "energy_above_hull_meV_per_atom": 36, "magnetic_order": "ferromagnetic"}, "notes_on_the_results": {"notes": ["The free electrons' plasma energy is 5.62 eV (6.9 along a, 4.5 along b and 5.2 along c). The plasmon is given for light polarised along a, where the crystal conducts best. That polarisation's ε₁ first rises through zero at 7.28 eV, but with an ε₂ of 3.7 that is too damped to count as a plasmon. With such a loss a zero counts only if its width is under a fifth of its energy, and this one's width is 3.29 eV. That polarisation has no plasmon up to 24 eV.", "For light polarised along a, the ε₂ of the transitions between bands is already over 1 at 0.3 eV, the lowest energy that is looked at, so no onset is given.", "The absorption of a small sphere of it in water has no strong, clear peak between 0.5 and 5 eV, but rises to 82 μm² per μm³ by 5 eV. The sphere's plasmon needs ε₁ near −3.5 and a small ε₂.", "From 0.84 eV to 1.55 eV, ε₁ is negative for one polarisation and positive for another, and that is the widest of several such stretches. But to count as hyperbolic it has to be larger in size than ε₂ in both, and no such range is 0.05 eV wide. Within that stretch it comes nearest at 0.99 eV, where ε is −22 + 39i along a, 6.1 + 51i along b and −12 + 60i along c.", "The remaining notes are on the crystal's structure and ground state.", "Another structure of this formula, one from Alexandria in space group I4/mmm, lies 32 meV per atom below the crystal."]}, "run_times": {"this_property": ["r²SCAN single point with independent-particle optics (6 atoms, 1,080 k-points, 540-point k-mesh for the optics, 117 bands, k·p interpolation between the k-points, spin-polarised): 3.6 min on 4 vCPUs (AMD EPYC)."]}}